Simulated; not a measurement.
{"formula": "La0.75Y0.25ScO3", "space_group": "Pnma", "property": "random alloy", "of": {"alloy": "La1-xYxScO3", "x": 0.25}, "method": {"name": "r²SCAN on a special quasirandom cell of 120 atoms, at 0 K and without the entropy of mixing; the gap is HSE06's without spin–orbit coupling, self-consistent on one k-point, plus what a dense mesh adds in the end members, and with degenerate band edges averaged", "program": "The DFT code, and icet 4.0 for the arrangement", "known_error": "In our tests on crystals other than halides to which it gave 4 to 6 eV, HSE06 missed 14 measured band gaps by 0.4 eV on average, nearly always too narrow, and 28 edges of absorption by as much, either way; in 15 alloys, mostly of tetrahedral semiconductors, its bowing was 0.2 eV off on average."}, "notes": ["A point with no name holds a band edge of an end member, and in the alloy may lie on a valley's slope.", "In our tests two codes' mixing energies differed by up to 1.3 meV per atom, which here would be 0.03 eV in the interaction parameter.", "Coordinates of k are in the reciprocal axes of the conventional cell."], "values": {"band_gap_eV": 5.92, "band_gap_with_spin_orbit_eV": 5.91, "gap_type": "direct", "valence_top_at": "Γ", "conduction_bottom_at": "Γ", "gaps_to_the_conduction_edge_at_other_points_eV": {"near k = (0.05, 0.04, 0.25)": 6.01, "zone-boundary point k = (0.5, 0, 0.5)": 6.29}, "bowing_at_this_x_eV": 0.27, "end_members_gaps_in_this_structure_eV": {"LaScO3": 5.85, "YScO3": 6.33}, "mixing_energy_meV_per_atom": 8.6, "interaction_parameter_eV_per_shared_site": 0.229, "formation_energy_eV_per_atom": -3.829, "density_g_per_cm3": 5.57, "volume_Å3_per_atom": 13.07, "volume_above_vegards_law_percent": 0.2}, "structure": {"cell": {"a": 5.779, "b": 8.054, "c": 5.616}, "sites": [[{"La": 0.75, "Y": 0.25}, "4c", 0.0488, 0.25, 0.4862], ["Sc", "4a", 0, 0, 0], ["O", "4c", 0.4616, 0.25, 0.6062], ["O", "8d", 0.2023, 0.5567, 0.7018]], "relaxed_in": "r²SCAN", "starting_structure": "one between the relaxed LaScO3 and YScO3, both begun in the structure of LaScO3, which is a measured one from the Crystallography Open Database"}, "ground_state": {"method": "r²SCAN", "program": "dft", "energy_above_hull_meV_per_atom": 12}, "notes_on_the_results": {"notes": ["Among measured and predicted phases the hull is of LaScO3 (Pnma), Y3ScO6 (R-3) and Sc2O3 (Ia-3), and lies 3 meV per atom below the end members in this structure, from which the mixing energy is taken.", "The structure is the supercell's average, in LaScO3's symmetry, and the atoms lie up to 0.19 Å from its sites. A learned potential took the relaxation's first steps, and DFT finished it.", "The formation energy is relative to double hcp La, hcp Y (ferromagnetic in r²SCAN, unlike the real metal; the moments lower that metal by about 40 meV per Y atom), hcp Sc (ferromagnetic in r²SCAN, unlike the real metal; the moments lower that metal by about 40 meV per Sc atom) and O₂ molecules.", "Another structure of this formula, one from the Materials Project in space group Pm, is level with the crystal, and has nearly the same volume."]}, "run_times": {"this_property": ["r²SCAN single point, 2 runs (20 atoms): 14 s (36 k-points, spin-polarised) and 15 s (150 k-points) on 4 vCPUs (AMD EPYC).", "r²SCAN relaxation (20 atoms, 36 k-points, 5 steps): 15 s on 4 vCPUs (AMD EPYC).", "r²SCAN single point with band energies (20 atoms, 36 k-points, bands at 72 k-points): 9 s on 16 vCPUs (AMD EPYC).", "r²SCAN single point with band energies, 2 runs (20 atoms, 36 k-points): 11 s (bands at 15 k-points) and 14 s (bands at 19 k-points) on 4 vCPUs (AMD EPYC).", "The learned potential PET-MAD, first guess at the structure, which DFT may not use (20 atoms): 13 s on 4 vCPUs (Intel Xeon).", "r²SCAN single point, 5 runs (20 atoms): from 13 s (48 k-points) to 20 s (36 k-points, spin-polarised) on 4 vCPUs (AMD EPYC), summing to 86 s.", "r²SCAN relaxation, 2 runs (20 atoms): 15 s (24 k-points, 5 steps) and 17 s (36 k-points, 4 steps) on 4 vCPUs (AMD EPYC).", "r²SCAN relaxation (120 atoms, 2×2×2 k-mesh, 5 steps): 86 s on 16 vCPUs (AMD EPYC).", "r²SCAN single point with band energies, 2 runs: 6 s (20 atoms, 36 k-points, bands at 70 k-points) and 50 s (120 atoms, 1 k-point, bands at 7 k-points) on 16 vCPUs (AMD EPYC).", "r²SCAN single point with band energies, 3 runs (20 atoms, bands at 4 k-points): from 4 s (6 k-points) to 9 s (36 k-points) on 4 vCPUs (AMD EPYC), summing to 17 s.", "The learned potential PET-MAD, relaxations of the shaken end members, with the choice of their supercell (120 atoms): 41 s on 4 vCPUs (Intel Xeon).", "HSE06 single point with band energies, 4 runs (20 atoms, bands at 4 k-points): from 13 s (24 k-points) to 23 s (6 k-points) on 16 vCPUs (AMD EPYC), summing to 73 s.", "icet and the learned potential PET-MAD, search for a special quasirandom structure, and its relaxation to start DFT from (120 atoms): 47 s on 4 vCPUs (Intel Xeon).", "r²SCAN+SOC single point with band energies, 2 runs (20 atoms, 6 k-points, bands at 4 k-points): 19 to 21 s each on 4 vCPUs (AMD EPYC).", "HSE06 single point with unfolded bands (120 atoms, 1 k-point, bands at 4 k-points): 38 min on 16 vCPUs (AMD EPYC).", "Together these used 12 vCPU-hours.", "Its runs, timed or not, include those on its pure end members."]}}